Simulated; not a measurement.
{"reaction": "[Ru(NH₃)₄(H₂O)₂]²⁺ + NH₃ ⇌ [Ru(NH₃)₅(H₂O)]²⁺ + H₂O", "what": "Binding of NH₃, to give Ru(II) with 5 × ammonia, at a net charge of +2", "ligand": {"name": "ammonia", "as_a_neutral_molecule": "NH₃", "SMILES_without_its_movable_protons,_and_with_its_donors_numbered": "[NH3:1]"}, "about": "An equilibrium in water at 25 °C and infinite dilution, of the sort that decides what wet etches, cleans and polishes dissolve and keep in solution. A complex here has one central atom, and is given in its lowest form found, with whatever number of bound waters that has. Ions and ligands are crossed to fill series, so many of these species would really precipitate, polymerise or react further, or form too slowly to be seen, and none of that is considered.", "series": ["Binding of NH₃, to give M(II) with 5 × ammonia, at a net charge of +2", "Binding of L, with a charge of 0, to give Ru(II) with 5 × L, at a net charge of +2", "Binding of NH₃, to give Ru(II) with n × ammonia, at a net charge of +2"], "method": {"solvent": "There are two models of the water, both inside a continuum. The fuller one gives each solute 12 explicit outer waters, beyond any that are bound to its centre. The other has no outer waters. The continuum has no hydrogen bonds, and hydrates small or highly charged ions too weakly, so without outer waters a reaction that neutralises charge is often too favourable by many powers of ten.", "structures": "The learned potential OrbMol-v2, with a cheap continuum and corrections from DFT, searched the number of bound waters, the donors, the protons' places, the shape and the conformation. The lowest forms were then relaxed in B3LYP-D4 by PySCF, in C-PCM water with SMD's radii, with def2-SVP on H to F, def2-TZVP on heavier atoms (less the main groups' f functions), and diffuse functions on N, chalcogens and halogens. They were ranked by their free energy in ωB97M-V, the main method, less 8 kJ/mol for each bound water, which is our estimate of its gain from outer waters. The lowest was given outer waters, as were any close second and any likely form with one or two more bound waters, which may last only among outer ones. The lowest of those was then taken, by that method and the potential's vibrations, or by DFT's own where those were in doubt. It's used in every method. The model with no outer waters uses the form from which that cluster was begun, which needn't be its own lowest. Except under its clusters, a species is described below as it is with no outer waters.", "outer_waters": "The learned potential searched about 250 arrangements of the outer waters on that form, and B3LYP-D4 relaxed the whole of the likeliest cluster in which the solute keeps its protons and ligands. Its vibrations are from one-sided differences of DFT's forces, less the potential's estimate of their anharmonic error. A solute X has the chemical potential of X(H₂O)₁₂, less that of (H₂O)₁₂ at a twelfth of the liquid's concentration. One minimum so stands for the liquid's many arrangements. Bound waters may come off as it relaxes, which leaves more than 12 outer ones, and those further ones are subtracted at water's own chemical potential. The solute's conformation isn't searched again among the waters, so it may keep an inner hydrogen bond that they would really open. A free ligand, or an ion with only water's ligands, usually has the mean of two or three independent searches. Any CCSD(T) value with outer waters is ωB97M-V's, plus what CCSD(T) changes in the reaction without them, in which each proton is for this counted as H₃O⁺ less H₂O. There is none if a species has another form among the waters.", "free_energies": "All methods share the terms for nuclear motion: a rigid rotor with B3LYP-D4's unscaled harmonic vibrations, from differences of its forces, with Grimme's free-rotor entropy for modes under about 100 cm⁻¹. Small imaginary wavenumbers, which waters' nearly free turns often give, count as real. The terms include the spin's multiplicity and the symmetry number, which for a complex and its clusters is that of its donors on the nearest ideal polyhedron, halved if it's chiral and its ligand isn't. A linear complex has the whole molecule's, if that is larger. Other forms, conformers and orbital degeneracy aren't counted. Solutes are at 1 mol/L, and water is the pure liquid.", "energies": "Final energies are single points by PySCF, in the def2-TZVPD basis with density fitting, in SMD's continuum of water at 25 °C, with SMD18's radii for Br and I and at least 2 Å for each metal. Elements past Kr have def2's scalar-relativistic core potentials, and there is no other relativity, no spin–orbit coupling and no counterpoise correction. The second continuum is C-PCM, with 1.2 times the van der Waals radii (1.32 Å for H, and at least 2.4 Å for metals) and no surface tensions. The values in a vacuum are on the same structures. There most ions with two or more negative charges don't bind their last electrons, which only the basis holds in. CCSD(T) is a composite estimate of its basis limit in a vacuum, with ωB97M-V's solvation energy added: Hartree–Fock in quadruple zeta, MP2's correlation extrapolated from triple and quadruple zeta (both by PySCF), and Psi4's DLPNO-CCSD(T) less its local MP2 in triple zeta, with its normal cut-offs, but for a tight one on pairs and looser ones on triples. The bases are jun-cc-pV(n+d)Z for H, B to F and Al to Cl, cc-pwCVnZ for the d block, and aug-cc-pwCVnZ less its highest diffuse shell for the heavier p block, with core potentials from Cu on. The d block's outer cores and the heavier p block's d shells are correlated, and other cores are frozen. On 14 small reactions of ours, the local approximation was 0.014 eV (0.6% of their mean size) from canonical CCSD(T) on average, and at most 0.04 eV (3%), and bound every complex a little too weakly. ", "water": "With outer waters, a water molecule's chemical potential is the step from (H₂O)₁₂ to (H₂O)₁₃, by the means of about 16 searches of each. Without them, it's that of one molecule in the continuum, at 55.34 mol/L.", "properties": "Charges, spins and Wiberg's bond orders are of ωB97M-V's orbitals in SMD, in intrinsic atomic orbitals that are built on the free atoms' Hartree–Fock orbitals. The frontier levels are that calculation's too, where the lowest empty one is often a diffuse state, and the dipole is about the centre of mass.", "tests": "Of 464 species that were searched again with twice the starts, 13 came out over 14 kJ/mol lower with outer waters, which is 2.5 powers of ten in a constant, and 13 as much higher. The largest fall was 25 kJ/mol. Of 925 searches of outer waters on ions that had several, 1 ended over 25 kJ/mol above their middle one, or the lower of two. Such a stray is left out, but wouldn't be noticed in a complex with a ligand, which nearly always has only one. In 189 reactions with no outer waters, ωB97M-V/def2-QZVPPD was 2.9 kJ/mol from the main method on average (4.2% of their free energies' mean size). In 189 reactions with no outer waters, ωB97M-V by Psi4 was 0.9 kJ/mol from the main method on average (1.3% of their free energies' mean size).", "runs": "The runs below include those on rival forms, whose warnings needn't apply to the forms that are used."}, "results": [{"model": "with 12 outer waters", "equation": "[Ru(NH₃)₄(H₂O)₂]²⁺ + NH₃ ⇌ [Ru(NH₃)₅(H₂O)]²⁺ + H₂O", "known_error": "Against 553 binding constants that were measured, or follow from measured constants, ωB97M-V's values with 12 outer waters were 2.5 powers of ten off on average (50% of their mean size), with a mean error of +1.8. The other methods' average misses were: PBE0-D3(BJ) 3.3, r²SCAN-D4 2.9, CCSD(T) 2.5 (on 131). Between like-charged cases that differ only in the ion or the ligand, the 2741 changes were off by 67% of their measured mean size, and 92% of the 1754 of a power of ten or more had the right sign. Within one oxidation state, the 2708 changes were off by 67% of their measured mean size, and 92% of the 1736 of a power of ten or more had the right sign. The check of ωB97M-V, whose marks were 2 powers of ten, 50% and 85%, was missed. For the 270 with a ligand that we class, like this one, as binding by one donor, the mean error was +0.3, with a standard deviation of 1.9. For the 78 with this case's charges, the mean error was +2.4, with a standard deviation of 1.8. For the 23 with this ligand, the mean error was +1.3, with a standard deviation of 1.1. Too few have this ion to give an error for those.", "scatter": "Independent searches of one solute's outer waters scatter by about 6 kJ/mol, which here is a standard deviation of about 1.5 in the value.", "log₁₀ K of binding": {"ωB97M-V": 5.6, "PBE0-D3(BJ)": 5.4, "r²SCAN-D4": 5.3, "CCSD(T)": 6.2}, "agreement": "The 4 methods agree in sign, and span 0.9, or 16% of ωB97M-V's value. They share the structures and the model of the water, whose errors aren't in that spread."}, {"model": "with no outer waters", "equation": "[Ru(NH₃)₄(H₂O)₂]²⁺ + NH₃ ⇌ [Ru(NH₃)₅(H₂O)]²⁺ + H₂O", "known_error": "Against 553 binding constants that were measured, or follow from measured constants, ωB97M-V's values with no outer waters were 9.3 powers of ten off on average (185% of their mean size), with a mean error of +9.3. The other methods' average misses were: PBE0-D3(BJ) 10.0, r²SCAN-D4 10.1, LC-ωPBE-D3(BJ) 10.4, CCSD(T) 9.1 (on 188). Between like-charged cases that differ only in the ion or the ligand, the 2741 changes were off by 121% of their measured mean size, and 93% of the 1754 of a power of ten or more had the right sign. Within one oxidation state, the 2708 changes were off by 120% of their measured mean size, and 93% of the 1736 of a power of ten or more had the right sign. The check of ωB97M-V, whose marks were 2 powers of ten, 50% and 85%, was missed. For the 270 with a ligand that we class, like this one, as binding by one donor, the mean error was +6.9, with a standard deviation of 5.1. For the 78 with this case's charges, the mean error was +4.3, with a standard deviation of 3.5. For the 23 with this ligand, the mean error was +3.0, with a standard deviation of 1.5. Too few have this ion to give an error for those.", "log₁₀ K of binding": {"ωB97M-V": 6.4, "PBE0-D3(BJ)": 6.8, "r²SCAN-D4": 6.9, "LC-ωPBE-D3(BJ)": 6.5, "CCSD(T)": 7.0}, "agreement": "The 5 methods agree in sign, and span 0.6, or 9% of ωB97M-V's value. They share the structures and the model of the water, whose errors aren't in that spread.", "in_another_continuum": {"ωB97M-V in C-PCM": 6.0}}], "free_energy's_parts_kJ_per_mol": {"ωB97M-V energy in a vacuum": -56.3, "ωB97M-V SMD solvation": 3.9, "B3LYP-D4 nuclear motion, with spin and symmetry": 15.8, "total with no outer waters": -36.6, "ωB97M-V change to the model with outer waters": 4.5, "total with 12 outer waters": -32.2}, "second_search": {"about": "The species were searched again, with twice the starts and other random numbers, and their outer waters once more. The record's other values are the first search's.", "equation": "[Ru(NH₃)₄(H₂O)₂]²⁺ + NH₃ ⇌ [Ru(NH₃)₅(H₂O)]²⁺ + H₂O", "ωB97M-V's log₁₀ K of binding": {"with 12 outer waters": 5.4, "with no outer waters": 6.4}, "ωB97M-V_free_energy_above_the_first_search's_form_with_no_outer_waters_kJ_per_mol": {"[Ru(NH₃)₄(H₂O)₂]²⁺": -0.5, "NH₃": 0.0, "[Ru(NH₃)₅(H₂O)]²⁺": -0.2}}, "species": [{"species": "[Ru(NH₃)₄(H₂O)₂]²⁺", "spin": "singlet", "spins_tried": ["singlet"], "coordination_number": 6, "shape": "octahedral", "opposite_each_other": ["H₂O and NH₃", "H₂O and NH₃", "NH₃ and NH₃"], "bonds_to_the_centre": [{"donor": "NH₃", "B3LYP-D4_lengths_Å": [2.108, 2.11, 2.145, 2.146], "ωB97M-V_bond_orders": [0.43, 0.42, 0.36, 0.36]}, {"donor": "H₂O", "B3LYP-D4_lengths_Å": [2.2, 2.204], "ωB97M-V_bond_orders": [0.23, 0.23]}], "ωB97M-V_charges_e": {"Ru": 0.77, "NH₃, on average": 0.24, "H₂O, on average": 0.15}, "most_positive_proton": {"on": "O", "ωB97M-V_charge_e": 0.429, "B3LYP-D4_bond_length_Å": 0.971}, "ωB97M-V_levels_eV": {"highest filled": -7.688, "lowest empty": 0.51}, "ωB97M-V_dipole_D": 3.29, "ωB97M-V_SMD_solvation_energy_kJ_per_mol": -823.1, "CCSD_T1_diagnostic": 0.0139, "B3LYP-D4_zero_point_energy_kJ_per_mol": 540.4, "symmetry_number": 2, "searched": {"relaxations by the learned potential": 440, "constitutions ranked by DFT": 6, "forms that DFT began to relax": 8}, "its_clusters_with_outer_waters": [{"hydrogen_bonds_given_to_the_outer_waters": 7, "hydrogen_bonds_taken_from_them": 2, "ωB97M-V_charge_on_them_e": 0.25, "B3LYP-D4_bonds_to_the_centre_Å": {"NH₃": [2.108, 2.114, 2.146, 2.149], "H₂O": [2.208, 2.209]}, "ωB97M-V_chemical_potential_less_that_with_no_outer_waters_kJ_per_mol": -1.8}]}, {"species": "NH₃", "spin": "singlet", "most_positive_proton": {"on": "N", "ωB97M-V_charge_e": 0.304, "B3LYP-D4_bond_length_Å": 1.023}, "ωB97M-V_most_negative_donor's_charge_e": -0.91, "ωB97M-V_levels_eV": {"highest filled": -10.225, "lowest empty": 1.528}, "ωB97M-V_dipole_D": 2.06, "ωB97M-V_SMD_solvation_energy_kJ_per_mol": -13.8, "CCSD_T1_diagnostic": 0.0081, "B3LYP-D4_zero_point_energy_kJ_per_mol": 88.7, "symmetry_number": 3, "searched": {"relaxations by the learned potential": 88, "constitutions ranked by DFT": 1, "forms that DFT began to relax": 1}, "its_clusters_with_outer_waters": [{"hydrogen_bonds_given_to_the_outer_waters": 0, "hydrogen_bonds_taken_from_them": 1, "ωB97M-V_charge_on_them_e": -0.11, "ωB97M-V_chemical_potential_less_that_with_no_outer_waters_kJ_per_mol": 13.4}, {"hydrogen_bonds_given_to_the_outer_waters": 0, "hydrogen_bonds_taken_from_them": 1, "ωB97M-V_charge_on_them_e": -0.12, "ωB97M-V_chemical_potential_less_that_with_no_outer_waters_kJ_per_mol": 7.4}, {"hydrogen_bonds_given_to_the_outer_waters": 1, "hydrogen_bonds_taken_from_them": 1, "ωB97M-V_charge_on_them_e": -0.1, "ωB97M-V_chemical_potential_less_that_with_no_outer_waters_kJ_per_mol": 12.0}]}, {"species": "[Ru(NH₃)₅(H₂O)]²⁺", "spin": "singlet", "spins_tried": ["singlet"], "coordination_number": 6, "shape": "octahedral", "opposite_each_other": ["H₂O and NH₃", "NH₃ and NH₃", "NH₃ and NH₃"], "bonds_to_the_centre": [{"donor": "NH₃", "B3LYP-D4_lengths_Å": [2.114, 2.147, 2.147, 2.148, 2.15], "ωB97M-V_bond_orders": [0.42, 0.36, 0.36, 0.36, 0.36]}, {"donor": "H₂O", "B3LYP-D4_lengths_Å": [2.209], "ωB97M-V_bond_orders": [0.23]}], "ωB97M-V_charges_e": {"Ru": 0.74, "NH₃, on average": 0.22, "H₂O": 0.14}, "most_positive_proton": {"on": "O", "ωB97M-V_charge_e": 0.427, "B3LYP-D4_bond_length_Å": 0.971}, "ωB97M-V_levels_eV": {"highest filled": -7.547, "lowest empty": 0.588}, "ωB97M-V_dipole_D": 2.08, "ωB97M-V_SMD_solvation_energy_kJ_per_mol": -802.2, "CCSD_T1_diagnostic": 0.0139, "B3LYP-D4_zero_point_energy_kJ_per_mol": 576.5, "symmetry_number": 4, "searched": {"relaxations by the learned potential": 440, "constitutions ranked by DFT": 6, "forms that DFT began to relax": 4}, "B3LYP-D4_harmonic_wavenumbers_cm⁻¹": "68i 36 61 77 93 104 143 149 167 171 175 177 203 211 212 328 399 399 412 418 438 527 609 621 635 670 689 694 708 710 718 730 733 1257 1262 1265 1273 1290 1594 1596 1598 1598 1599 1600 1603 1604 1606 1606 1611 3424 3426 3426 3428 3430 3520 3520 3521 3523 3524 3526 3526 3528 3529 3530 3743 3815", "B3LYP-D4_atoms_Å": "Ru 0.000 0.000 0.000; N 1.559 -0.262 1.453; H 2.037 0.611 1.698; H 1.220 -0.648 2.339; H 2.298 -0.901 1.141; N -0.991 -1.756 0.741; H -2.012 -1.668 0.759; H -0.796 -2.584 0.170; H -0.721 -2.009 1.697; N -1.558 0.253 -1.461; H -1.379 -0.266 -2.326; H -2.474 -0.067 -1.134; H -1.694 1.227 -1.747; N 0.996 1.741 -0.765; H 1.651 2.163 -0.099; H 0.351 2.492 -1.029; H 1.547 1.543 -1.606; N -1.086 1.195 1.364; H -1.108 2.186 1.106; H -0.710 1.169 2.317; H -2.067 0.913 1.450; O 1.081 -1.282 -1.438; H 1.275 -0.843 -2.282; H 1.941 -1.608 -1.128", "its_clusters_with_outer_waters": [{"hydrogen_bonds_given_to_the_outer_waters": 9, "hydrogen_bonds_taken_from_them": 1, "ωB97M-V_charge_on_them_e": 0.23, "B3LYP-D4_bonds_to_the_centre_Å": {"NH₃": [2.119, 2.143, 2.146, 2.152, 2.156], "H₂O": [2.211]}, "ωB97M-V_chemical_potential_less_that_with_no_outer_waters_kJ_per_mol": 4.6}], "the_first_cluster's_B3LYP-D4_atoms_Å": "Ru 0.000 0.000 0.000; N 1.626 0.321 1.358; H 1.829 1.317 1.479; H 1.478 -0.048 2.299; H 2.492 -0.111 1.026; N -0.782 -1.592 1.207; H -1.805 -1.609 1.230; H -0.497 -2.521 0.887; H -0.486 -1.541 2.186; N -1.618 -0.256 -1.402; H -1.412 -0.893 -2.175; H -2.473 -0.616 -0.968; H -1.876 0.642 -1.824; N 0.794 1.598 -1.203; H 1.184 2.357 -0.638; H 0.083 2.034 -1.797; H 1.548 1.289 -1.822; N -1.268 1.334 1.050; H -1.269 2.289 0.682; H -1.014 1.420 2.040; H -2.245 1.029 1.032; O 1.284 -1.484 -1.018; H 1.961 -1.069 -1.609; H 1.768 -2.026 -0.346; O 0.600 -0.591 -4.484; H 0.723 -0.845 -5.410; H 0.251 -1.399 -4.034; O 0.582 -4.496 2.424; H 1.199 -3.995 1.837; H -0.130 -4.800 1.841; O -0.675 4.409 0.133; H -0.034 4.089 0.814; H -1.272 5.005 0.608; O 2.777 -0.198 -2.882; H 3.581 -0.599 -3.244; H 2.081 -0.323 -3.576; O -0.228 -2.711 -2.915; H 0.132 -3.566 -3.190; H 0.344 -2.408 -2.166; O 2.403 -3.019 0.941; H 2.820 -2.545 1.710; H 3.090 -3.617 0.609; O 1.285 -0.641 4.456; H 0.658 -1.415 4.443; H 1.561 -0.557 5.382; O 3.451 -1.851 3.155; H 4.098 -1.156 2.959; H 2.724 -1.393 3.637; O -0.315 -2.814 4.393; H -0.032 -3.424 3.665; H -1.248 -2.621 4.215; O -1.933 2.950 -1.917; H -2.237 3.585 -2.581; H -1.521 3.499 -1.213; O 1.121 3.428 1.983; H 1.661 4.099 2.426; H 0.733 2.885 2.711; O -0.045 1.738 3.840; H 0.415 0.907 4.107; H -0.417 2.105 4.656"}], "run_times": ["a search by a learned potential (OrbMol-v2, with a cheap continuum), with single points by B3LYP-D4 in C-PCM water in PySCF, 4 runs (23 to 27 atoms): 142 to 329 s each on 16 vCPUs (AMD EPYC).", "relaxation of the likeliest forms by B3LYP-D4 in C-PCM water, in PySCF, 5 runs (23 to 24 atoms): 103 to 703 s each on 8 vCPUs (AMD EPYC).", "a search by a learned potential (OrbMol-v2, with a cheap continuum), with single points and forces by B3LYP-D4 in C-PCM water in PySCF, 4 runs (23 to 27 atoms): 166 to 354 s each on 16 vCPUs (AMD EPYC).", "a search by a learned potential (OrbMol-v2, with a cheap continuum), with single points by B3LYP-D4 in C-PCM water in PySCF, 3 runs (3 to 4 atoms): 18 to 32 s each on 8 vCPUs (AMD EPYC, Intel Xeon).", "relaxation of the likeliest forms by B3LYP-D4 in C-PCM water, in PySCF, 3 runs (3 to 4 atoms): 17 to 25 s each on 4 vCPUs (AMD EPYC).", "vibrations by B3LYP-D4 in C-PCM water, in PySCF, 3 runs (3 to 4 atoms): 5 to 12 s each on 4 vCPUs (AMD EPYC).", "def2-TZVPD single points in PySCF, in four functionals in SMD water, and in ωB97M-V also in C-PCM and a vacuum, 11 runs (3 to 24 atoms): 11 to 524 s each on 4 vCPUs (AMD EPYC, Intel Xeon).", "vibrations by B3LYP-D4 in C-PCM water, in PySCF, 4 runs (23 to 24 atoms): 369 to 511 s each on 16 vCPUs (AMD EPYC).", "a search of outer waters by a learned potential (OrbMol-v2, with a cheap continuum), 8 runs (40 to 60 atoms): 514 to 1,241 s each on 32 vCPUs (AMD EPYC, Intel Xeon).", "relaxation with outer waters by B3LYP-D4 in C-PCM water, in PySCF, 8 runs (40 to 60 atoms): 252 to 1,526 s each on 16 vCPUs (AMD EPYC).", "vibrations with outer waters by B3LYP-D4 in C-PCM water, in PySCF, 14 runs (40 to 60 atoms): 763 to 3,005 s each on 32 vCPUs (AMD EPYC, Intel Xeon).", "def2-TZVPD single points in PySCF, in three functionals in SMD water, 4 runs (59 to 60 atoms): 1,549 to 1,966 s each on 16 vCPUs (AMD EPYC).", "def2-TZVPD single points in PySCF, in three functionals in SMD water, 4 runs (40 atoms): 647 to 699 s each on 8 vCPUs (AMD EPYC)."]}